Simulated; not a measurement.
{"formula": "Sc3Sb2", "space_group": "Pnma", "property": "Mössbauer parameters", "of": {"nucleus": "121Sb"}, "method": {"name": "r²SCAN", "program": "dft", "known_error": "In our tests its isomer shifts missed 16 measured ones by 0.5 mm/s on average, and its quadrupole couplings missed 83 measured ones of various elements, three of them Sb's, by 10% in the median."}, "notes": ["The parameters are for atoms at rest. Velocities are for the γ ray of 37.13 keV. The coupling is eQVzz, for the ground level's tabulated quadrupole moment Q of −543 mb (Stone, IAEA, INDC(NDS)-0833, 2021). A site's number counts its element's sites in the structure's order.", "The hyperfine field rests on the calculated magnetic order, leaves out its orbital and dipolar parts, and isn't given as a value. At Sb in Pd₂MnSb it was 15% too large (Phys. Rev. C 13, OSTI 7362589).", "The isomer shift is against InSb, from the density at the nucleus by a straight line that is fitted to the measured shifts of 16 sites. In our tests that line put InSb itself at +0.47 mm/s, and not at zero. How well it ranks similar crystals hasn't been tested.", "Spin–orbit coupling is left out, which can move the gradients at and beside Sb. In our tests it moved some heavy elements' by next to nothing, and Bi's in Bi₂Se₃ by over half.", "The gradients are those of the magnetic state, whose order, uneven filling of the orbitals or slight distortion can give a site a gradient or an asymmetry that the structure's symmetry forbids."], "caution": "The crystal's structure or ground state is in some doubt; see the notes after the results.", "values": {"sites": {"Sb1": {"isomer_shift_mm_per_s": 1.64, "quadrupole_coupling_mm_per_s": -3.55, "Vzz_1e21_V_per_m2": 8.09, "asymmetry": 0.02, "Vzz_axis": "at 54° to its shortest bond (to Sc)", "contact_hyperfine_field_T": null}, "Sb2": {"isomer_shift_mm_per_s": 1.69, "quadrupole_coupling_mm_per_s": -0.89, "Vzz_1e21_V_per_m2": 2.03, "asymmetry": 0.62, "Vzz_axis": "at 81° to its shortest bond (to Sc)", "contact_hyperfine_field_T": null}}, "mean_isomer_shift_mm_per_s": 1.67}, "structure": {"cell": {"a": 11.136, "b": 4.104, "c": 10.775}, "sites": [["Sc", "4c", 0.0484, 0.25, 0.1317], ["Sc", "4c", 0.2266, 0.25, 0.7901], ["Sc", "4c", 0.3663, 0.25, 0.0649], ["Sb", "4c", 0.3122, 0.25, 0.4923], ["Sb", "4c", 0.4856, 0.25, 0.823]], "relaxed_in": "r²SCAN", "starting_structure": "a guess, made by putting other elements into another crystal's structure, and relaxing or resizing it with learned potentials"}, "ground_state": {"method": "r²SCAN", "program": "dft", "energy_above_hull_meV_per_atom": 42, "magnetic_order": "ferromagnetic", "kind_of_order_is_decided_in_this_method": false}, "notes_on_the_results": {"notes": ["At Sb1 the calculation gives a contact hyperfine field of −7.0 T, counted as positive along the crystal's net spin moment.", "At Sb2 the calculation gives a contact hyperfine field of −7.2 T, counted as positive along the crystal's net spin moment.", "By Löwdin's projections, Sb1's valence shell holds 1.58 s and 4.09 p electrons, of which the p orbital along the axis of Vzz holds 1.34 electrons, and the two across it 1.38 each on average; Sb2's valence shell holds 1.57 s and 4.15 p electrons, of which the p orbital along the axis of Vzz holds 1.39 electrons, and the two across it 1.38 each on average. These counts move charge from anions to cations, so they compare only between sites with like neighbours, and to about 0.03 electron. In our tests an imbalance of under 0.2 electron followed the gradient poorly. In a few test crystals an s electron was worth about −19 mm/s of shift, and a p electron +1.", "The remaining notes are on the crystal's structure and ground state.", "Learned potentials relaxed some other structures of this formula and put them higher, and DFT didn't calculate them, so one may still be lower.", "The magnetic order is undecided, since the lowest states are too close to rank with confidence. DFT often gives a metal weak moments that the real one lacks, so this one's may not be real."]}, "run_times": {"this_property": ["r²SCAN single point with electric field gradients, 2 runs (20 atoms, spin-polarised): 2.4 min (192 k-points) and 3.3 min (400 k-points) on 16 vCPUs (Intel Xeon).", "r²SCAN single point (20 atoms, 192 k-points, spin-polarised): 2.5 min on 16 vCPUs (Intel Xeon).", "Together these used 2.2 vCPU-hours."]}}